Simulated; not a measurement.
{"formula": "Cd12Ge17B8O58", "space_group": "P-4", "property": "a calculation that gave no result", "of": "a U for most anions' p and metals' d shells, and the gap", "method": {"name": "ACBN0, starting from the crystal as relaxed in r²SCAN", "program": "Octopus 16.4", "in_general": "ACBN0 gives most anions' p shells and most metals' filled or filling d shells a U, from their Hartree–Fock energy, self-consistently in PBEsol without spin–orbit coupling. Its orbitals aren't orthogonalised, which can change gaps by 1 eV. A magnet starts from its ground state's order, and its orbitals' states aren't searched. On 67 crystals, four magnetic, our tests missed measured gaps by 0.5 eV on average, and by up to 2.4. Our own scripts read the gaps from them."}, "notes": ["Its times may leave out other runs that it had begun."], "structure": {"cell": {"a": 14.967, "c": 4.707}, "sites": [["Cd", "4h", 0.0108, 0.3244, 0.4862], ["Cd", "4h", 0.1067, 0.8536, 0.4889], ["Cd", "4h", 0.2459, 0.6387, 0.4981], ["Ge", "1a", 0, 0, 0], ["Ge", "4h", 0.1042, 0.514, 0.9999], ["Ge", "4h", 0.1916, 0.2832, 0.0001], ["Ge", "4h", 0.2166, 0.4228, 0.4982], ["Ge", "4h", 0.3553, 0.463, 0.9926], ["B", "4h", 0.0272, 0.185, 0.9605], ["B", "4h", 0.1185, 0.708, 0.9735], ["O", "2g", 0, 0.5, 0.1769], ["O", "4h", 0.0219, 0.0952, 0.7983], ["O", "4h", 0.0343, 0.1784, 0.2562], ["O", "4h", 0.0506, 0.7666, 0.848], ["O", "4h", 0.1019, 0.6183, 0.8302], ["O", "4h", 0.1066, 0.2278, 0.8145], ["O", "4h", 0.1128, 0.433, 0.731], ["O", "4h", 0.1216, 0.7068, 0.273], ["O", "4h", 0.1429, 0.3493, 0.2668], ["O", "4h", 0.1859, 0.52, 0.2682], ["O", "4h", 0.2053, 0.7382, 0.835], ["O", "4h", 0.2568, 0.3291, 0.7271], ["O", "4h", 0.2813, 0.5033, 0.7277], ["O", "4h", 0.3127, 0.3943, 0.2622], ["O", "4h", 0.3993, 0.5585, 0.1639]], "relaxed_in": "r²SCAN", "starting_structure": "a measured one from the Crystallography Open Database"}, "notes_on_the_results": {"notes": ["The calculation was stopped at our limit on time or memory, which doesn't show that ACBN0 fails here."]}, "run_times": {"this_calculation": ["Octopus, PBEsol ACBN0 self-consistent DFT+U ground state, unfinished (95 atoms, 16 k-points, 28×88×88 real-space grid): 1.7 h on 60 vCPUs (Intel Xeon)."]}}